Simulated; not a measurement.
{"formula": "MgZn3S4", "space_group": "I-42m", "property": "point defect", "of": {"defect": "Al on Mg's site"}, "method": {"name": "HSE06 supercell at one k-point, with the atoms held where r²SCAN left them after a search in PBEsol, and corrected for its size", "program": "VASP 6.6.1, with our DFT code for the band gap and the permittivities, and pydefect 0.10.1 for the correction"}, "notes": ["Charges from +1 to −1 were calculated, in a supercell of 48 atoms whose images lie 10.2 Å apart. There, at one mean-value k-point, away from Γ, VASP relaxed eleven defect structures with PBEsol, and then, with r²SCAN, the best at each charge that the defect held. A relaxation stops, often at its first step in the second functional, once it is predicted to gain under 4 meV more in the first or 8 meV in the second, and that gain is counted. One that runs out of steps may have up to 50 meV left. The size correction (after Kumagai and Oba) uses a static permittivity of 7.9 to 8.0 by axis.", "Only the nearest neighbours are listed, so longer bonds may be left out.", "The remaining notes are on the crystal's structure and ground state.", "The gap in r²SCAN is typically 20 to 30% too narrow, by our tests."], "caution": "Some of these results are doubtful; see the notes after them.", "values": {"host_band_gap_eV": 3.62, "stable_charges": [1, 0], "transition_levels": [{"charges": "+1/0", "above_valence_band_eV": 3.57, "below_conduction_band_eV": 0.05, "kind": "shallow donor"}]}, "structure": {"cell": {"a": 5.459, "c": 10.907}, "sites": [["Mg", "2a", 0, 0, 0], ["Zn", "2b", 0, 0, 0.5], ["Zn", "4d", 0, 0.5, 0.25], ["S", "8i", 0.2423, 0.2423, 0.3718]], "relaxed_in": "r²SCAN", "starting_structure": "a calculated one from the Alexandria database"}, "ground_state": {"method": "r²SCAN", "program": "our DFT code", "energy_above_hull_meV_per_atom": 17, "magnetic_order": "none"}, "notes_on_the_results": {"notes": ["VASP then ran HSE06 on three of the defect's structures and on the perfect cell, with the atoms held. Those are the states that were stable in r²SCAN or might become so, and the hybrid hasn't tested any other charge. The valence-band top is the perfect cell's highest level, moved by r²SCAN's step from its k-point to the true top, and the gap of 3.6 eV is HSE06's by our DFT code.", "As the Fermi level rises through the gap, the defect's charge goes from +1 to 0. (+1/0) is shallow: no deeper state of its electron was found, and a hydrogen-like model with a calculated band mass of 0.23 free-electron masses binds it by roughly 0.049 eV. No negative state was found to be stable in the gap (though the crossing (+1/−1) lies only 0.19 eV inside the conduction band).", "Counting from the valence-band top, the study from r²SCAN's energies, in the same gap, has (+1/0) shallow, about 0.049 eV from the conduction-band bottom by a hydrogen-like model.", "At a charge of +1, it has 4 S at 2.29 Å, where Mg had 4 S at 2.43 Å.", "In HSE06 some of the charge is in a band at a charge of 0, so that state is left out.", "These further numbers aren't settled. A state at a charge of 0 isn't counted, since some of the charge is in a band. If it is counted, then by HSE06's own states, at +1, 0 and −1, (+1/0) lies 0.43 eV inside the conduction band. The energy of so spread an electron depends on the cell. At its one k-point, the perfect crystal's lowest empty level lies 0.91 eV above the conduction-band bottom, and the electron gains up to 0.13 eV by exchange with itself.", "A shallow level's depth isn't the hybrid's own, since the model takes its mass and permittivity from the study in r²SCAN. HSE06 often makes so wide a gap too narrow, by a few tenths of an eV or, in the widest, by over 2 eV, so levels may lie further from one edge or both than is given, and one just inside the true gap may be missed."], "on_the_method": {"known_error": "Twenty donors' levels were 0.13 eV from measured ones on average, but the eight deeper than 0.1 eV were 0.3 off and the worst 1.2."}}, "run_times": {"this_property": ["Our DFT code, r²SCAN single point (8 atoms, 75 k-points): 7 s on 4 vCPUs (AMD EPYC).", "Our DFT code, HSE06 single point (8 atoms, 75 k-points): 20 s on 16 vCPUs (AMD EPYC).", "Our DFT code, r²SCAN single point with band energies (8 atoms, 147 k-points, bands at 4 k-points): 10 s on 4 vCPUs (AMD EPYC).", "Our DFT code, r²SCAN DFPT Γ-point phonons, permittivity and Born charges with their ground state (8 atoms, 5×5×5 k-mesh, further k-points of its own for the field's response): 21 s on 16 vCPUs (AMD EPYC).", "pydefect, finite-size charge corrections, 15 runs: 2 to 3 s each on 4 vCPUs, summing to 35 s.", "Its runs, timed or not, include those on the perfect crystal, and the semilocal search for the defect's structures."]}}